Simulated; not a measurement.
{"formula": "CoPd5Pt6", "space_group": "Immm", "property": "plasma frequency and Fermi velocity", "method": {"name": "r²SCAN", "program": "The DFT code and BoltzTraP2 26.3.1", "known_error": "In our tests on 28 metals, its plasma frequencies missed the measured ones by 13% in the median and were mostly too high, most of all in the magnets Fe and FeSn, at 1.7 and 2.6 times the measured."}, "notes": ["The sums over the Fermi surface are at 300 K, without spin–orbit coupling. The plasma frequency is Drude's, unscreened. All electrons are taken to have one mean free path λ, which isn't calculated. Correlations that make electrons heavier are left out.", "These are the figures of the magnetic order that is given, and can change much with that order.", "The remaining notes are on the crystal's structure and ground state.", "r²SCAN puts the magnetic metals Cr, Fe and Co too low in energy beside many of their compounds, so one that has been made can seem unstable, most of all where that element is among its competing phases.", "r²SCAN can give a metal moments that are too large, or that the real one lacks, and can choose the wrong order."], "caution": "Some of these results are doubtful; see the notes after them.", "structure": {"cell": {"a": 3.877, "b": 7.868, "c": 11.69}, "sites": [["Co", "2a", 0, 0, 0], ["Pd", "2d", 0.5, 0, 0.5], ["Pd", "4i", 0, 0, 0.3354], ["Pd", "4j", 0.5, 0, 0.1636], ["Pt", "4h", 0, 0.2577, 0.5], ["Pt", "8l", 0, 0.2467, 0.1652]], "relaxed_in": "r²SCAN", "starting_structure": "a calculated one from the Alexandria database"}, "values": {"plasma_frequency_eV": 5.25, "rms_fermi_velocity_1e5_m_per_s": 3.61, "resistivity_times_mean_free_path_1e-16_ohm_m2": 7.94, "lowest_plasma_frequency_eV": 4.98, "highest_plasma_frequency_eV": 5.56, "resistivity_times_mean_free_path_along_best_axis_1e-16_ohm_m2": 7.14, "resistivity_times_mean_free_path_along_worst_axis_1e-16_ohm_m2": 8.48, "spin_polarisation_of_current_percent": 23}, "ground_state": {"method": "r²SCAN", "program": "dft", "energy_above_hull_meV_per_atom": 9, "magnetic_order": "ferromagnetic"}, "notes_on_the_results": {"notes": ["The plasma frequency is 5.56 eV along a, 5.19 along c and 4.98 along b, with a root mean square of 5.25.", "The resistivity times λ is 7.14 × 10⁻¹⁶ Ω m² along a, 8.35 along c and 8.48 along b, with a harmonic mean of 7.94.", "The mean plasma frequency is 4.11 eV for the majority spin and 3.26 eV for the minority spin, which add in squares. In these sums the two spins have 0.44 and 0.76 states per eV and atom, with root-mean-square velocities of 4.65 and 2.83 × 10⁵ m/s. With one relaxation time, the current's spin polarisation is 23%, in favour of the majority spin.", "These figures aren't quite converged: between the two densest k-meshes that were used, the lowest, the middle and the highest plasma frequency differ by 0.09, 0.20 and 0.20 eV, and their root mean square by 3%.", "A check of the slopes at some points suggests that the interpolation makes the plasma frequency about 3% too low."]}, "run_times": {"this_property": ["r²SCAN single point with band energies, 57 runs (12 atoms, 540 k-points, spin-polarised): from 19 s (bands at 76 k-points) to 2.7 min (bands at 339 k-points) on 16 vCPUs, summing to 66 min.", "BoltzTraP2, band interpolation and Boltzmann transport, 4 runs (12 atoms): from 14 s (21 bands, 76 irreducible k-points) to 39 s (23 bands, 1,319 irreducible k-points) on 4 vCPUs (AMD EPYC), summing to 98 s.", "BoltzTraP2, band interpolation and Boltzmann transport, 2 runs (12 atoms, 23 bands): 71 s (3,789 irreducible k-points) and 8.3 min (11,197 irreducible k-points) on 32 vCPUs (AMD EPYC).", "Together these used 23 vCPU-hours."]}}